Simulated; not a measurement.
{"material": "amorphous SiO₂/largely crystalline HfO₂ with an oxide layer of 50% Pb and 50% Sr", "family": "dipole layers between amorphous silica and largely crystalline hafnia", "design": {"dopant": "Sr", "codopant": "Pb", "share": 50}, "added_cations_1e14_per_cm2": {"Pb": 3.63, "Sr": 3.63}, "method": "Learned potentials made this structure. NEP89 quenched the two films, and PET-MAD relaxed them, and then, with every mass set to 25 u, melted the middle of the stack at 5000 K, held it at 3200 K for 4.5 ps, cooled it to 1400 K in 9 ps and then to 100 K, and relaxed it. r²SCAN at 500 eV (PAW, Γ point, dipole correction) then relaxed it for up to 12 steps, towards 0.12 eV/Å. Atoms tagged 0 stayed where the potentials put them, and those tagged 2 moved as one body. The undoped stacks' and crystalline oxides' values were calculated beforehand in the DFT code, with the same PAW files. A threshold shift is the vacuum step of a blank, which is the same stack with a layer of HfO₂, less this stack's.", "check_against_measurements": "This method missed its check: for six elements, differences between mean shifts were 0.32 V off, where 0.25 was allowed and predicting no change gives 0.44. That supports a large change's direction, and not its size. The other quantities are unchecked. No measured shift was compared for Pb. Measured with Sr alone, in other stacks: the most negative of five caps of unknown dose (Kirsch et al., Applied Physics Letters, 2008), whose shifts were 0.25 to 0.6 V in size (Sivasubramani et al., VLSI Symposium 2007).", "limits": "There is no silicon channel, gate metal or fixed charge, and the layer was put at the interface by hand. The potentials have no explicit long-range electrostatics. PET-MAD's energies favour large dipoles more than r²SCAN's do, so it probably exaggerates differences between layers. The slab's free faces can set its gap. The melt's height is fixed by an assumed volume for each oxide, which the added thickness mostly repeats.", "note": "This is one small glass. Its step scatters from glass to glass by 0.6 to 1.2 V, depending on the layer, so only the mean of many is a prediction. A state's shares are as the DFT code divides it among the atoms, and another division would give other shares.", "zero_of_the_shifts": "The blank only adds HfO₂ to HfO₂, which should shift nothing, yet its vacuum step lies 0.26 ± 0.05 V from that of the stack with no layer, for an unknown cause. So the zero of these shifts is unsure by about that much, and those from the blank were mostly more negative than the measured ones.", "threshold_shift_of_all_cells_V": {"mean": -1.064, "standard_error": 0.081, "cells": 126, "mean_from_the_stack_with_no_layer": -0.791}, "r2SCAN": {"vacuum_step_hafnia_less_silica_eV": -0.85, "slab_gap_eV": 3.304, "highest_filled_state_shares": {"O": 0.8, "Si": 0.02, "Hf": 0.02, "Pb": 0.15, "Sr": 0.01}, "lowest_empty_state_shares": {"O": 0.37, "Si": 0.01, "Hf": 0.03, "Pb": 0.58, "Sr": 0.01}, "threshold_shift_V": -0.758, "largest_force_left_eV_per_angstrom": 0.627, "dopants": {"Pb": {"effective_coordination_number": 3.42, "oxygen_bond_angstrom": 2.372, "share_of_its_oxygens_on_Si": 0.62, "share_of_its_oxygens_on_Hf": 0.44}, "Sr": {"effective_coordination_number": 4.8, "oxygen_bond_angstrom": 2.509, "share_of_its_oxygens_on_Si": 0.61, "share_of_its_oxygens_on_Hf": 0.39}}, "Si_O_Si_bridges": 41, "oxygens_on_one_Si": 14, "O_O_bonds": 0}, "structure_from_the_learned_potentials": {"cell_angstrom": [10.5, 10.5, 29.0], "elements": "O O O Si O Si O Si O O O Si Si O Si O Si O O Si O O O Si Si O O O Si Si O Si O Si O Si O Si O Si O O Si O Si O O O O Si O O O O O O O O O O Si O Si O Si O O O O O Si O Hf Hf O Hf O O O O O O Hf O Hf Hf O Hf O Hf O O O O O Hf Hf Hf O O Hf O Hf O O O O Hf Hf O O O Hf O O O Hf O O Hf O O O Hf O O O O O O Hf O Hf O O O Hf O O Hf O O Hf O Pb O O Sr O O Pb Pb Sr O O Sr O O Pb Sr", "tags": "1110100110100011111010010000001110010101011001001011010100111100100011102221121221221211112211121112121211212121221211222122212121112122121212211111111111111111", "positions_angstrom": [[2.741, 5.878, 9.885], [3.553, 0.854, 12.052], [2.062, 3.526, 10.545], [3.048, 6.274, 8.377], [5.976, 5.761, 9.704], [3.704, 4.766, 5.912], [3.866, 1.414, 7.422], [2.338, 4.991, 11.171], [9.788, 1.223, 16.574], [5.513, 8.206, 5.297], [6.216, 4.351, 11.84], [8.765, 9.824, 6.23], [5.03, 0.634, 8.239], [2.208, 0.648, 5.473], [3.567, 10.298, 10.846], [4.678, 0.304, 9.766], [5.644, 7.16, 8.941], [10.483, 7.664, 13.749], [0.013, 2.124, 10.967], [8.962, 6.721, 6.421], [1.206, 5.816, 11.939], [8.94, 5.704, 7.701], [10.147, 10.12, 5.386], [10.282, 6.683, 15.042], [7.987, 1.631, 8.216], [7.657, 6.452, 5.45], [0.04, 3.918, 8.858], [5.44, 9.821, 7.348], [5.764, 9.775, 5.741], [8.961, 4.293, 8.497], [10.361, 7.527, 16.417], [1.215, 4.125, 15.47], [1.283, 1.635, 8.752], [3.611, 1.467, 5.822], [2.461, 5.691, 5.309], [5.507, 8.23, 11.603], [8.666, 0.412, 7.42], [7.115, 5.249, 10.774], [1.766, 6.825, 7.556], [1.106, 0.025, 8.951], [6.324, 6.992, 7.495], [8.14, 4.356, 9.88], [0.442, 4.176, 18.643], [6.371, 1.542, 8.289], [6.106, 6.777, 5.889], [8.944, 0.375, 12.123], [8.414, 3.063, 7.567], [5.112, 5.533, 5.486], [2.243, 9.99, 9.967], [1.471, 6.856, 5.947], [6.102, 8.236, 10.066], [10.242, 10.237, 9.798], [4.819, 0.511, 5.145], [2.686, 3.561, 15.392], [8.879, 8.308, 6.826], [5.306, 5.068, 14.286], [3.632, 4.993, 7.532], [3.628, 3.132, 5.5], [8.928, 5.809, 15.031], [7.943, 6.328, 11.626], [9.496, 0.866, 10.731], [5.138, 6.773, 12.29], [1.202, 9.896, 5.892], [1.726, 8.403, 5.412], [5.079, 5.16, 12.716], [1.096, 9.805, 7.496], [4.09, 7.516, 8.576], [7.354, 10.024, 5.413], [0.058, 3.328, 14.67], [0.618, 4.209, 17.035], [0.847, 2.835, 9.765], [10.402, 6.494, 5.679], [4.02, 9.436, 23.421], [9.277, 9.432, 23.433], [5.167, 0.684, 23.855], [2.828, 9.516, 19.607], [1.712, 4.169, 19.78], [0.241, 2.432, 22.036], [1.992, 6.41, 18.034], [5.493, 5.935, 22.036], [5.163, 4.186, 23.85], [6.875, 7.618, 20.206], [4.016, 5.933, 23.42], [8.023, 2.432, 21.85], [0.144, 0.692, 18.342], [1.358, 0.684, 22.318], [9.329, 7.831, 19.636], [8.232, 6.022, 19.732], [5.656, 0.789, 16.377], [8.111, 2.311, 19.76], [0.244, 9.433, 22.038], [8.018, 5.935, 21.849], [4.048, 0.618, 20.023], [1.719, 1.938, 18.052], [4.433, 2.64, 18.452], [1.353, 7.682, 22.314], [4.943, 9.362, 16.114], [5.391, 0.865, 18.476], [7.261, 6.101, 18.035], [2.727, 0.688, 23.793], [0.389, 7.606, 18.301], [10.42, 7.678, 23.848], [2.98, 6.207, 19.692], [5.163, 7.684, 23.851], [4.11, 7.912, 19.706], [1.518, 0.653, 20.218], [7.981, 0.684, 23.811], [5.677, 7.292, 18.459], [4.018, 2.433, 23.422], [1.242, 9.458, 18.235], [2.766, 5.93, 21.831], [7.352, 4.17, 20.155], [1.354, 4.182, 22.315], [2.772, 9.444, 21.833], [9.307, 0.625, 19.908], [5.498, 9.436, 22.041], [2.839, 2.232, 19.607], [6.464, 9.395, 18.248], [2.724, 4.185, 23.789], [9.275, 2.429, 23.432], [0.238, 5.93, 22.032], [9.005, 9.742, 17.825], [7.978, 7.684, 23.806], [6.608, 4.184, 22.332], [10.42, 4.18, 23.85], [3.93, 9.926, 17.81], [2.771, 2.431, 21.832], [3.643, 9.431, 14.641], [2.724, 7.686, 23.783], [3.972, 8.839, 11.478], [8.06, 9.447, 19.609], [3.559, 4.791, 12.249], [9.272, 5.93, 23.432], [6.951, 9.278, 15.455], [7.977, 4.183, 23.806], [8.027, 9.441, 21.85], [7.799, 0.304, 16.48], [10.424, 0.681, 23.853], [1.586, 7.751, 20.211], [6.613, 0.685, 22.335], [1.165, 5.724, 15.001], [5.497, 2.434, 22.042], [6.608, 7.685, 22.333], [10.098, 5.538, 18.983], [7.076, 7.151, 14.374], [8.331, 1.492, 9.79], [5.044, 7.394, 16.558], [6.742, 0.826, 12.799], [9.878, 2.968, 18.931], [6.438, 9.036, 12.581], [9.976, 7.336, 11.543], [2.995, 1.06, 14.19], [8.667, 3.636, 16.184], [7.347, 1.853, 17.923], [6.747, 0.742, 20.18], [4.442, 4.52, 16.61], [8.029, 1.466, 14.766], [4.626, 5.574, 18.827], [10.174, 1.164, 14.277], [2.575, 7.29, 13.56]]}, "structure_after_r2SCAN": {"cell_angstrom": [10.5, 10.5, 29.0], "elements": "O O O Si O Si O Si O O O Si Si O Si O Si O O Si O O O Si Si O O O Si Si O Si O Si O Si O Si O Si O O Si O Si O O O O Si O O O O O O O O O O Si O Si O Si O O O O O Si O Hf Hf O Hf O O O O O O Hf O Hf Hf O Hf O Hf O O O O O Hf Hf Hf O O Hf O Hf O O O O Hf Hf O O O Hf O O O Hf O O Hf O O O Hf O O O O O O Hf O Hf O O O Hf O O Hf O O Hf O Pb O O Sr O O Pb Pb Sr O O Sr O O Pb Sr", "tags": "1110100110100011111010010000001110010101011001001011010100111100100011102221121221221211112211121112121211212121221211222122212121112122121212211111111111111111", "positions_angstrom": [[2.676, 5.894, 9.865], [3.612, 1.099, 11.822], [1.978, 3.59, 10.627], [3.048, 6.274, 8.377], [5.9, 5.721, 9.68], [3.704, 4.766, 5.912], [3.866, 1.414, 7.422], [2.379, 5.056, 11.207], [8.434, 2.206, 16.214], [5.513, 8.206, 5.297], [6.376, 4.512, 11.915], [8.765, 9.824, 6.23], [5.03, 0.634, 8.239], [2.208, 0.648, 5.473], [3.564, 10.362, 10.814], [4.738, 0.252, 9.748], [5.63, 7.139, 8.935], [10.12, 8.213, 13.157], [-0.0, 2.114, 11.001], [8.962, 6.721, 6.421], [1.372, 5.928, 12.073], [8.94, 5.704, 7.701], [10.147, 10.12, 5.386], [9.49, 7.343, 14.375], [7.987, 1.631, 8.216], [7.657, 6.452, 5.45], [0.04, 3.918, 8.858], [5.44, 9.821, 7.348], [5.764, 9.775, 5.741], [8.961, 4.293, 8.497], [9.075, 8.287, 15.656], [0.39, 4.749, 15.167], [1.284, 1.642, 8.807], [3.611, 1.467, 5.822], [2.461, 5.691, 5.309], [5.508, 8.234, 11.58], [8.666, 0.412, 7.42], [7.143, 5.307, 10.684], [1.766, 6.825, 7.556], [1.096, 0.027, 8.965], [6.324, 6.992, 7.495], [8.08, 4.287, 9.836], [-0.972, 4.961, 18.075], [6.371, 1.542, 8.289], [6.106, 6.777, 5.889], [8.74, 0.478, 12.108], [8.414, 3.063, 7.567], [5.112, 5.533, 5.486], [2.272, 9.966, 9.923], [1.471, 6.856, 5.947], [6.071, 8.236, 10.039], [10.252, 10.246, 9.856], [4.819, 0.511, 5.145], [1.93, 4.429, 15.295], [8.879, 8.308, 6.826], [5.226, 5.078, 14.268], [3.632, 4.993, 7.532], [3.628, 3.132, 5.5], [8.171, 6.495, 14.06], [8.014, 6.509, 11.2], [9.454, 0.875, 10.767], [5.062, 6.82, 12.267], [1.202, 9.896, 5.892], [1.726, 8.403, 5.412], [5.11, 5.232, 12.691], [1.096, 9.805, 7.496], [4.09, 7.516, 8.576], [7.354, 10.024, 5.413], [-0.466, 3.765, 14.178], [-0.586, 4.83, 16.527], [0.825, 2.854, 9.807], [10.402, 6.494, 5.679], [2.578, 10.21, 22.808], [7.835, 10.205, 22.82], [3.725, 1.457, 23.242], [1.414, 10.262, 19.016], [0.313, 4.981, 19.19], [-1.201, 3.205, 21.423], [0.524, 7.253, 17.421], [4.05, 6.709, 21.422], [3.721, 4.96, 23.237], [5.422, 8.401, 19.568], [2.574, 6.707, 22.807], [6.581, 3.205, 21.237], [-1.202, 1.473, 17.855], [-0.084, 1.457, 21.705], [7.891, 8.587, 18.989], [6.764, 6.804, 19.093], [4.22, 1.732, 15.822], [6.743, 3.107, 19.154], [-1.198, 10.207, 21.424], [6.576, 6.709, 21.236], [2.622, 1.346, 19.467], [0.489, 2.555, 17.445], [3.17, 3.419, 18.144], [-0.089, 8.456, 21.701], [3.656, 10.267, 15.532], [4.001, 1.59, 17.973], [5.777, 6.95, 17.395], [1.285, 1.462, 23.18], [-1.058, 8.436, 17.637], [8.978, 8.452, 23.235], [1.505, 6.961, 19.054], [3.72, 8.458, 23.238], [2.665, 8.661, 19.153], [0.086, 1.423, 19.634], [6.539, 1.458, 23.198], [4.161, 8.132, 17.829], [2.575, 3.207, 22.809], [-0.135, 10.226, 17.612], [1.324, 6.704, 21.218], [5.915, 4.95, 19.503], [-0.088, 4.955, 21.702], [1.33, 10.218, 21.22], [7.876, 1.366, 19.336], [4.056, 10.21, 21.428], [1.459, 3.003, 19.042], [5.136, 10.214, 17.606], [1.281, 4.958, 23.176], [7.833, 3.203, 22.819], [-1.204, 6.704, 21.419], [7.68, 10.512, 17.187], [6.536, 8.458, 23.193], [5.166, 4.958, 21.719], [8.978, 4.954, 23.237], [2.623, 10.603, 17.28], [1.328, 3.205, 21.219], [2.363, 10.344, 14.1], [1.282, 8.459, 23.17], [4.025, 8.982, 11.554], [6.665, 10.213, 18.999], [3.715, 4.639, 12.079], [7.83, 6.703, 22.818], [5.606, 10.283, 14.816], [6.535, 4.956, 23.193], [6.585, 10.215, 21.237], [6.518, 1.235, 15.918], [8.982, 1.454, 23.24], [0.125, 8.526, 19.592], [5.17, 1.458, 21.722], [0.253, 6.34, 14.707], [4.055, 3.207, 21.429], [5.165, 8.458, 21.72], [8.605, 6.29, 18.273], [6.365, 7.953, 14.728], [8.34, 1.502, 9.772], [3.669, 8.26, 15.853], [6.324, 0.868, 12.266], [8.594, 3.703, 18.522], [6.527, 8.969, 12.533], [10.04, 7.344, 11.072], [2.374, 2.038, 13.479], [7.706, 4.318, 14.847], [5.933, 2.696, 17.352], [5.35, 1.509, 19.583], [3.956, 4.829, 16.422], [7.131, 1.998, 14.143], [3.167, 6.406, 18.146], [9.498, 1.517, 14.235], [2.087, 7.707, 13.704]]}, "run_times": ["melt and quench of 2 cells with the learned potential PET-MAD, 64 runs (160 atoms): 3,573 to 6,079 s each on 4 vCPUs (AMD EPYC, Intel Xeon).", "r²SCAN relaxation, 128 runs (160 atoms): 104 to 586 s each on 16 vCPUs (AMD EPYC, Intel Xeon).", "HSE06 single point, 4 runs (160 atoms): 405 to 635 s each on 16 vCPUs (AMD EPYC)."]}